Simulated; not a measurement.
{"formula": "MnF3", "space_group": "P321", "property": "effective masses", "method": {"name": "r²SCAN+U without spin–orbit coupling or phonons, as the bare bands' conductivity masses, averaged over each edge's carriers at 300 K", "program": "The DFT code and BoltzTraP2 26.3.1", "known_error": "We have no test on magnets, whose masses depend strongly on the functional and the U."}, "notes": ["A carrier's mass is the harmonic mean over directions.", "The distance to the next band is the least at one k-point, among the states within 0.1 eV of the edge.", "A density-of-states mass is that of one band with both spins which would hold as many carriers.", "The moments are held in their order, which a real crystal may have lost at 300 K. Another order, even of nearly the same energy, can halve or double a heavy mass.", "These masses can depend strongly on the U, and with the same U two codes differed by a quarter in one of our tests. Real carriers in such a crystal may hop as small polarons, which are left out.", "The remaining notes are on the crystal's structure and ground state.", "In our tests on five chlorides and bromides, the gap in r²SCAN with a U was up to 1.5 eV too narrow. We have tested no fluoride, whose gap may be several eV too narrow.", "r²SCAN+U can choose the wrong magnetic order, or give one to a crystal that really has none."], "caution": "Some of these results are doubtful; see the notes after them.", "values": {"electron_mass_mₑ": 2.7, "electron_masses_by_direction_mₑ": {"in the ab plane": 6.0, "along c": 1.3}, "electron_density_of_states_mass_mₑ": 2.7, "effective_density_of_conduction_states_at_300_K_per_cm3": 1.1e+20, "conduction_bottom_at": "H", "distance_to_the_next_conduction_band_of_its_spin_eV": 0.19, "distance_to_the_conduction_bottom_of_the_other_spin_eV": 2.65, "hole_mass_mₑ": 2.5, "hole_masses_by_direction_mₑ": {"in the ab plane": 5.0, "along c": 1.2}, "hole_density_of_states_mass_mₑ": 2.5, "effective_density_of_valence_states_at_300_K_per_cm3": 1e+20, "valence_top_at": "H", "distance_to_the_next_valence_band_of_its_spin_eV": 0.22, "distance_to_the_valence_top_of_the_other_spin_eV": 2.41}, "structure": {"cell": {"a": 8.404, "c": 4.613}, "sites": [["Mn", "3e", 0.3328, 0, 0], ["Mn", "3f", 0.664, 0, 0.5], ["F", "6g", 0.0974, 0.5559, 0.2603], ["F", "6g", 0.1141, 0.8751, 0.2639], ["F", "6g", 0.2034, 0.4324, 0.7735]], "relaxed_in": "r²SCAN+U (U = 1.7 eV on Mn)", "starting_structure": "a calculated one from the Materials Project"}, "ground_state": {"method": "r²SCAN+U", "program": "dft", "energy_above_hull_meV_per_atom": 19, "magnetic_order": "ferromagnetic"}, "notes_on_the_results": {"notes": ["The gap of these bands, 0.87 eV, is well under HSE06's, 2.59, but HSE06 can overstate the gaps of such compounds, so either may be the nearer.", "The remaining notes are on the crystal's structure and ground state.", "The crystal lies 19 meV per atom above another structure of this formula, a measured one (COD 2310706) in space group C2/c.", "The gap depends on the magnetic order: on the k-points of the final runs in r²SCAN+U, an order with opposed spins at +13.6 meV per Mn has a gap about 0.4 eV wider than the given order's."]}, "run_times": {"this_property": ["r²SCAN+U single point with band energies, 5 runs (24 atoms, 180 k-points, spin-polarised): from 32 s (bands at 31 k-points) to 2.6 min (bands at 320 k-points) on 16 vCPUs, summing to 6.9 min.", "BoltzTraP2, band interpolation and Boltzmann transport (24 atoms, 6 bands, 275 irreducible k-points): 4 s on 4 vCPUs (AMD EPYC).", "Together these used 1.8 vCPU-hours."]}}